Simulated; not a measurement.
{"formula": "HfVGa", "space_group": "I4/mmm", "property": "magnetic ordering temperature, exchange couplings and magnons", "method": {"name": "r²SCAN linear response, with a classical Monte Carlo", "program": "The DFT code and UppASD 6.0.2"}, "notes": ["The spins are turned slightly, with all the electrons free to relax, and the energy is mapped on E = −Σ J e·e over pairs of unit vectors, so a positive J favours parallel spins.", "The model leaves out anisotropy, which can hold a collinear order against a small gain.", "The Curie–Weiss temperature is much rougher than an ordering temperature, and can have the wrong sign where couplings compete.", "A coupling's neighbours are the number of such pairs that an atom of its first site has, on average.", "The values leave out spin–orbit coupling."], "caution": "Some of these results are doubtful; see the notes after them.", "values": {"neel_temperature_K": null, "mean_field_temperature_K": null, "curie_weiss_temperature_K": -874, "model_keeps_the_order": false, "magnon_bandwidth_meV": null, "mean_spins_with_what_they_induce_μB": {"V": 1.5}, "chief_couplings": [{"pair": "V–V", "distance_Å": 2.66, "neighbours": 2, "spins": "opposed", "J_meV": -81.2}, {"pair": "V–V", "distance_Å": 2.66, "neighbours": 2, "spins": "parallel", "J_meV": -7.1}, {"pair": "V–V", "distance_Å": 3.76, "neighbours": 2, "spins": "opposed", "J_meV": -16.8}, {"pair": "V–V", "distance_Å": 3.76, "neighbours": 2, "spins": "opposed", "J_meV": -10.0}, {"pair": "V–V", "distance_Å": 5.31, "neighbours": 2, "spins": "parallel", "J_meV": 12.5}, {"pair": "V–V", "distance_Å": 5.31, "neighbours": 2, "spins": "parallel", "J_meV": -3.2}, {"pair": "V–V", "distance_Å": 5.94, "neighbours": 4, "spins": "parallel", "J_meV": -2.1}, {"pair": "V–V", "distance_Å": 5.94, "neighbours": 4, "spins": "opposed", "J_meV": -0.5}, {"pair": "V–V", "distance_Å": 8.17, "neighbours": 8, "spins": "parallel", "J_meV": 1.3}]}, "structure": {"cell": {"a": 3.756, "c": 14.516}, "sites": [["Hf", "4e", 0, 0, 0.1766], ["V", "4c", 0, 0.5, 0], ["Ga", "4e", 0, 0, 0.3705]], "relaxed_in": "r²SCAN", "starting_structure": "a calculated one, made by putting other elements into a structure from the Materials Project or the Crystallography Open Database and relaxing it with the learned potential PET-OMat"}, "ground_state": {"method": "r²SCAN", "program": "dft", "energy_above_hull_meV_per_atom": 17, "magnetic_order": "antiferromagnetic"}, "notes_on_the_results": {"notes": ["The state that began with all its spins parallel has lost its moments, and lies 44 meV per spin above this order in r²SCAN, which is far less than parallel spins do in the model. So its spins don't follow the model, and none of these values can be relied on.", "In this calculation it is a metal.", "All of one atom's couplings add up to: V +235 meV. In such a sum each counts as positive where it favours this order. The model fades them out between 12 and 24 Å, and each sum is of the faded ones, though the chief couplings are given whole. Pairs that the crystal's symmetry relates have different couplings in this order, which no Heisenberg model on a rigid lattice would give. One cause may be that the order strains the cell, so that the pairs' lengths differ from those listed by up to 0.03 Å. The couplings are therefore averaged for all but the magnons, and then add up to: V +92.0 meV. In the model, parallel spins lie 159 meV per spin above this order, with the structure held.", "Cooled in UppASD, the model ends in a spiral or canted state, 31 meV per spin below this order. That gain is 40.2% of the cooled state's energy. In that state the V–V pairs at 2.66 Å that are parallel in this order have a mean cosine of −1.00, and the V–V pairs at 3.76 Å that are opposed in this order have a mean cosine of +1.00.", "In a classical Monte Carlo (UppASD) the cooled state orders at 332 K, against 596 K in mean field. Since that state isn't the collinear order that was calculated, neither of its temperatures is given as a value. Couplings from small turns may not hold so far from the calculated order, so they suggest only that turning some spins would lower it.", "The response is on a k-mesh of 540 points, with a smearing of 0.1 eV.", "A metal's distant couplings converge slowly. In our test on 142 metals of up to 16 atoms, by the force theorem, a k-mesh 1.5 times as fine, with the couplings faded out by 36 Å, changed the mean-field temperature by a median 1%. It changed those stiffnesses and magnon speeds that we would give as values by a median 3%, and one in ten by over 14%, and it reversed the order's stability against small turns in 9 of the metals.", "The remaining notes are on the crystal's structure and ground state.", "Only some starts reach its moments, and DFT often gives such a metal moments that the real one lacks, so this one's may not be real.", "In its magnetic order, a distortion strains the crystal by up to 0.6%, which is averaged out in the structure that is given."]}, "run_times": {"this_property": ["r²SCAN single point (12 atoms, 72 k-points, spin-polarised, light settings): 12 s on 4 vCPUs (AMD EPYC).", "r²SCAN single point with exchange couplings (12 atoms, 540 k-points, spin-polarised): 12 min on 16 vCPUs (Intel Xeon).", "UppASD, classical Heisenberg Monte Carlo temperature scan with the model's ground state and spin waves (4 spins and 2,296 couplings per cell, supercells of some thousands of spins): 8.3 min on 4 vCPUs (AMD EPYC).", "Together these used 3.6 vCPU-hours."]}}